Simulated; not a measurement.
{"formula": "Sn4Sb2P", "space_group": "R-3m", "property": "plasma frequency and Fermi velocity", "method": {"name": "r²SCAN+rVV10", "program": "The DFT code and BoltzTraP2 26.3.1", "known_error": "In our tests on 28 metals, its plasma frequencies missed the measured ones by 13% in the median and were mostly too high, most of all in the magnets Fe and FeSn, at 1.7 and 2.6 times the measured."}, "notes": ["BoltzTraP2 interpolated the bands from 910 irreducible k-points. The sums over the Fermi surface are at 300 K, without spin–orbit coupling. The plasma frequency is Drude's, unscreened. All electrons are taken to have one mean free path λ, which isn't calculated. Correlations that make electrons heavier are left out."], "values": {"plasma_frequency_eV": 4.85, "rms_fermi_velocity_1e5_m_per_s": 8.99, "resistivity_times_mean_free_path_1e-16_ohm_m2": 20.1, "lowest_plasma_frequency_eV": 3.66, "highest_plasma_frequency_eV": 5.34, "resistivity_times_mean_free_path_along_best_axis_1e-16_ohm_m2": 16.9, "resistivity_times_mean_free_path_along_worst_axis_1e-16_ohm_m2": 32.3}, "structure": {"cell": {"a": 4.212, "c": 36.912}, "sites": [["Sn", "6c", 0, 0, 0.1377], ["Sn", "6c", 0, 0, 0.2941], ["Sb", "6c", 0, 0, 0.4277], ["P", "3a", 0, 0, 0]], "relaxed_in": "r²SCAN+rVV10", "starting_structure": "a calculated one, made by putting other elements into a structure from the Materials Project or the Crystallography Open Database and relaxing it with the learned potential PET-OMat"}, "ground_state": {"method": "r²SCAN+rVV10", "program": "dft", "energy_above_hull_meV_per_atom": 24, "magnetic_order": "none"}, "notes_on_the_results": {"notes": ["The plasma frequency is 5.34 eV in the ab plane and 3.66 along c, with a root mean square of 4.85. On their own k-mesh, these sums have 0.30 states per eV and atom at the Fermi level.", "The resistivity times λ is 16.9 × 10⁻¹⁶ Ω m² in the ab plane and 32.3 along c, with a harmonic mean of 20.1."]}, "run_times": {"this_property": ["r²SCAN+rVV10 single point with band energies (7 atoms, 338 k-points, bands at 49 k-points): 18 s on 4 vCPUs (AMD EPYC).", "r²SCAN+rVV10 single point with band energies, 6 runs (7 atoms, 338 k-points): from 10 s (bands at 130 k-points) to 22 s (bands at 910 k-points) on 16 vCPUs, summing to 87 s.", "BoltzTraP2, band interpolation and Boltzmann transport, 4 runs (7 atoms, 7 bands): from 9 s (49 irreducible k-points) to 19 s (910 irreducible k-points) on 4 vCPUs (AMD EPYC), summing to 56 s.", "Together these used 28 vCPU-minutes."]}}